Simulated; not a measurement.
{"formula": "Mn3Pt", "space_group": "P-4m2", "property": "altermagnetism and spin splitting", "method": {"name": "r²SCAN", "program": "dft", "known_error": "Its classing of a given order agreed with a second analysis for all 137 antiferromagnets in our tests, so it is as sure as the calculated order and structure."}, "notes": ["The values leave out spin–orbit coupling.", "The remaining notes are on the crystal's structure and ground state.", "r²SCAN can give a metal moments that are too large, or that the real one lacks, and can choose the wrong order.", "r²SCAN's large moments on Mn made several metals' volumes over 5% too large in our tests."], "caution": "The crystal's structure or ground state is in some doubt; see the notes after the results.", "structure": {"cell": {"a": 3.807, "c": 4.023}, "sites": [["Mn", "1a", 0, 0, 0], ["Mn", "2g", 0, 0.5, 0.4818], ["Pt", "1b", 0.5, 0.5, 0]], "relaxed_in": "r²SCAN", "starting_structure": "a measured one from the Crystallography Open Database"}, "values": {"is_altermagnet": false, "largest_spin_moment_within_a_sphere_μB": 3.86}, "measured": ["Measured on Mn3Pt (phase not stated): ordered moment 3 μB (for Mn, 77 K, atomically ordered).", "Measured on Mn3Pt (Cu3Au type, Pm-3m): ordered moment 3 μB (for Mn, 77 K, atomically ordered)."], "ground_state": {"method": "r²SCAN", "program": "dft", "energy_above_hull_meV_per_atom": 0, "magnetic_order": "antiferromagnetic"}, "notes_on_the_results": {"notes": ["In the calculated order, spins are opposed in all of the Mn2–Mn2 pairs at 2.70 Å and in all of the Mn1–Mn2 pairs at 2.72 Å. An element's sites are numbered as they come in the structure. The real crystal's pattern can be another.", "It isn't an altermagnet, since a translation takes one spin's atoms to the other's, which makes the two spins' bands the same at every k-point. None of the orders that were searched is one.", "The remaining notes are on the crystal's structure and ground state.", "The crystal's relaxation began in space group Pm-3m with 4 atoms in the primitive cell, and didn't keep that symmetry.", "Learned potentials relaxed some other structures of this formula and put them higher, and DFT didn't calculate them, so one may still be lower."]}}